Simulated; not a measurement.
{"property": "binding energies and charge levels of a defect pair", "host": "bulk 2H-WS₂", "formula": "WS2", "space_group": "P6_3/mmc", "defect": "a vacancy of S next to a vacancy of W", "symbol": "v_S–v_W", "method": "The defects' values and the gaps are calculated by DFT, and not measured. The main ones are the hybrid HSE06's, with r²SCAN's beside them where those were obtained. The program is the DFT code (and for some runs version 0.2.0), a plane-wave PAW code, at 420 eV, with one mean-value k-point in each supercell. In every functional the cell is held at the measured lattice, and the host's sites and the distances between them are r²SCAN's. At each charge r²SCAN relaxed many starts in the small cell (sites, bonds made or broken, spins and random moves), and the best of those in the main cell. HSE06 then relaxed the best few at the charges that might be stable, with further starts where a carrier might settle on one atom. Charged cells have Kumagai and Oba's correction (Phys. Rev. B 89, 195205), by our own code, with the static permittivity. Band edges are the perfect crystal's in the same functional, a hybrid's from a coarse mesh plus r²SCAN's change to a fine one, and they aren't shifted to the measured gap. As a check of the size, r²SCAN's lowest structures were relaxed again in the large cell. There is no spin–orbit coupling, dispersion term or vibrational energy. Each run's spin is collinear and fixed. Open shells with no net spin were tried only on dangling bonds in a covalent crystal, or where some moments had turned over by themselves. Holes on separate anions were mostly tried only with parallel spins, so their net spin is undecided.", "known_error": "Against 60 measured levels of pairs, most of them in Si and none a deep one in an oxide, this method's HSE06 missed by 0.09 eV on average and by at most 0.42, so close levels or spins may be in the wrong order, and 14 of the 60 came out metastable or at or beyond a band's edge. Against 18 measured binding energies HSE06 missed by 0.21 eV on average and by at most 0.74, nearly always binding too strongly. Other functionals' values weren't checked against measurements. Levels in wide-gap oxides and nitrides are probably less sure, since they move with the share of exact exchange. The large cell moved about 95% of r²SCAN's levels and bindings by 0.09 eV or less, though it tends to move a layered host's further. Searching 61 defects again, with three times the random moves, found a lower state in HSE06 for 5 of them, by 0.2 to 0.5 eV, and at 7 of 183 stable charges.", "definitions": "The two parts are nearest neighbours of their kinds of site, and an interstitial lies beside its partner or on an atom beside it. A binding energy is the separate parts' energy less the pair's, so it's positive where they attract. At a fixed charge the parts share it in the cheapest way that their counted states allow, which may leave a hole (h⁺) or an electron (e⁻) to the crystal. At a given Fermi level each has its own stable charge, and electrons come and go at that level. A neutral defect is the lowest of its neutral state and its charged ones with their carriers given to the crystal, at the band's edge or self-trapped. Each charge has the lowest sites, shape and spin that were found for it, so a level may join states on unlike sites. Levels are thermodynamic. Stable charges, structures and unlabelled values are HSE06's. A level at or just beyond an edge is of a localised state, and may lie inside the real gap, above all where HSE06's is too narrow. Another functional's values are for the same charges, from its own valence band, and may lie outside its own gap. They're left out where no such state was obtained in it, or its lowest isn't counted. A state isn't counted if a carrier has over 30% of its weight spread on the far half of the atoms, so shallow, hydrogen-like levels are missing, and such a donor or acceptor shows as charged across the gap. Nor is one in which the host breaks down at an extreme charge, by joining its anions with more holes than the parts bring or by further atoms leaving their sites, though most that have a milder charge's shape do count, as do most pairs with v_O at +2. Such states weren't searched in full. A state's energy is its cell's less the perfect cell's, with its electrons exchanged at the valence band's top and no reservoir for its atoms. Its nearest atoms are in Å from its middle. An atom's moment is the spin in its share of the cell, which can be a neighbour's dangling bond's. A small v is a vacancy.", "notes_with_values_in_HSE06_unless_they_name_another_method": ["Some of these results are doubtful; see the notes after them."], "band_gap_eV": {"HSE06": 1.51, "r2SCAN": 1.09}, "binding_energies": {"at_fixed_charge": [{"reaction": "v_S(0) + v_W(0) → v_S–v_W(0)", "binding_eV": {"HSE06": 2.24, "r2SCAN": 2.0, "r2SCAN_in_the_large_cell": 1.94}}, {"reaction": "v_S(0) + v_W(-1) → v_S–v_W(-1)", "binding_eV": {"HSE06": 2.06, "r2SCAN": 1.81, "r2SCAN_in_the_large_cell": 1.77}}, {"reaction": "v_S(0) + v_W(-2) → v_S–v_W(-2)", "binding_eV": {"HSE06": 1.98, "r2SCAN": 1.76, "r2SCAN_in_the_large_cell": 1.73}}], "by_fermi_level_in_HSE06": [{"fermi_level": "the valence band's top", "reaction": "v_S(0) + v_W(0) → v_S–v_W(0)", "binding_eV": {"HSE06": 2.24}}, {"fermi_level": "mid-gap", "reaction": "v_S(0) + v_W(-1) → v_S–v_W(-1)", "binding_eV": {"HSE06": 2.06}}, {"fermi_level": "the conduction band's bottom", "reaction": "v_S(-1) + v_W(-3) → v_S–v_W(-2) + 2 e⁻", "binding_eV": {"HSE06": 1.5}}], "between_neutral_defects_in_HSE06": {"binding_eV": {"HSE06": 2.24}, "with_their_carriers_in_the_crystal": []}}, "stable_charges_in_HSE06": [0, -1, -2], "charge_transition_levels": [{"transition": "(0/-1)", "above_valence_band_eV": {"HSE06": 0.43, "r2SCAN": 0.3, "r2SCAN_in_the_large_cell": 0.27}, "below_conduction_band_in_HSE06_eV": 1.08}, {"transition": "(-1/-2)", "above_valence_band_eV": {"HSE06": 0.89, "r2SCAN": 0.66, "r2SCAN_in_the_large_cell": 0.61}, "below_conduction_band_in_HSE06_eV": 0.61}], "levels_at_or_just_beyond_an_edge_in_HSE06": [{"transition": "(-2/-3)", "above_valence_band_eV": {"HSE06": 1.51, "r2SCAN": 1.24, "r2SCAN_in_the_large_cell": 1.15}, "below_conduction_band_in_HSE06_eV": 0.0}], "parts_alone": {"v_S": {"stable_charges_in_HSE06": [0, -1], "charge_transition_levels": [{"transition": "(0/-1)", "above_valence_band_eV": {"HSE06": 1.09, "r2SCAN": 0.89, "r2SCAN_in_the_large_cell": 0.86}, "below_conduction_band_in_HSE06_eV": 0.42}]}, "v_W": {"stable_charges_in_HSE06": [0, -1, -2, -3], "charge_transition_levels": [{"transition": "(0/-1)", "above_valence_band_eV": {"HSE06": 0.25, "r2SCAN": 0.1, "r2SCAN_in_the_large_cell": 0.11}, "below_conduction_band_in_HSE06_eV": 1.26}, {"transition": "(-1/-2)", "above_valence_band_eV": {"HSE06": 0.81, "r2SCAN": 0.62, "r2SCAN_in_the_large_cell": 0.57}, "below_conduction_band_in_HSE06_eV": 0.7}, {"transition": "(-2/-3)", "above_valence_band_eV": {"HSE06": 1.44, "r2SCAN": 1.19, "r2SCAN_in_the_large_cell": 1.1}, "below_conduction_band_in_HSE06_eV": 0.07}]}}, "states": [{"method": "HSE06", "charge": 0, "stable_for_fermi_levels_eV": [0.0, 0.43], "net_spin_μB": 0, "structure": "One S lies between the sites, with 2 W at 2.28 Å. A 6-fold site of W is empty, 1.07 Å from the S. A 3-fold site of S is empty, 1.74 Å from the S. A 3-fold site of S is empty, 1.74 Å from the S.", "energy_eV": {"HSE06": 11296.524}, "of_which_Kumagai_Oba_correction_eV": 0, "nearest_atoms": ["S 0.10 -0.06 0.00", "W -0.67 2.09 0.00", "W -2.15 -0.46 0.00", "S 1.02 -2.50 -1.55", "S 1.02 -2.50 1.55", "S 2.68 0.38 1.55", "S 2.68 0.38 -1.55", "S -2.06 -2.33 1.53", "S -2.06 -2.33 -1.52", "S 0.99 2.97 1.52", "S 0.99 2.97 -1.52", "S -2.12 3.01 -1.58", "S -2.12 3.01 1.58", "S -3.69 0.32 -1.58", "S -3.69 0.32 1.58", "W -0.53 -3.37 0.00", "W 2.53 -3.39 0.00", "W 4.20 -0.49 0.00", "W 2.66 2.16 0.00"], "next_state_found": {"method": "HSE06", "higher_by_eV": {"HSE06": 0.06}, "net_spin_μB": 0, "structure": "One S lies between the sites, with 2 W at 2.28 Å. A 3-fold site of S is empty, 1.73 Å from the S. A 3-fold site of S is empty, 1.73 Å from the S. A 6-fold site of W is empty, 1.08 Å from the S."}}, {"method": "HSE06", "charge": -1, "stable_for_fermi_levels_eV": [0.43, 0.89], "net_spin_μB": 1, "structure": "One S lies between the sites, with 2 W at 2.27 Å. A 6-fold site of W is empty, 1.09 Å from the S. A 3-fold site of S is empty, 1.73 Å from the S. A 3-fold site of S is empty, 1.72 Å from the S. Its largest moments, in μB, are 0.32 on W and 0.31 on W.", "energy_eV": {"HSE06": 11296.951}, "of_which_Kumagai_Oba_correction_eV": 0.467, "nearest_atoms": ["S 0.08 -0.04 0.00", "W -0.73 2.08 0.00", "W -2.16 -0.41 0.00", "S 1.03 -2.48 -1.54", "S 1.03 -2.48 1.54", "S 2.67 0.37 -1.54", "S 2.67 0.37 1.54", "S -2.04 -2.31 1.51", "S -2.04 -2.31 -1.51", "S 0.99 2.93 -1.51", "S 0.99 2.93 1.50", "S -2.14 3.02 1.59", "S -2.14 3.02 -1.59", "S -3.70 0.33 1.59", "S -3.70 0.33 -1.59", "W -0.49 -3.37 0.00", "W 2.59 -3.36 0.00", "W 2.69 2.13 0.00", "W 4.22 -0.55 0.00"], "next_state_found": {"method": "HSE06", "higher_by_eV": {"HSE06": 0.06}, "net_spin_μB": 1, "structure": "A 3-fold site of S is empty. A 6-fold site of W is empty. The two empty sites are 2.40 Å apart. Its largest moments, in μB, are 0.27 on W and 0.26 on W."}}, {"method": "HSE06", "charge": -2, "stable_for_fermi_levels_eV": [0.89, 1.51], "net_spin_μB": 0, "structure": "A 3-fold site of S is empty. A 6-fold site of W is empty. The two empty sites are 2.40 Å apart.", "energy_eV": {"HSE06": 11297.845}, "of_which_Kumagai_Oba_correction_eV": 1.226, "nearest_atoms": ["S 0.00 -0.51 1.83", "S 1.62 1.79 -0.70", "S -1.62 1.81 -0.71", "W -1.56 -1.80 0.82", "W 1.57 -1.80 0.82", "S -1.68 1.89 2.36", "S 1.70 1.87 2.36", "S -3.09 -0.89 -0.77", "S 1.54 -3.59 -0.77", "S -1.54 -3.59 -0.77", "S 3.11 -0.92 -0.77", "W 1.70 3.58 0.79", "W -1.70 3.59 0.79", "W -3.20 0.90 0.80", "W 3.21 0.88 0.80"], "next_state_found": {"method": "HSE06", "higher_by_eV": {"HSE06": 0.06}, "net_spin_μB": 2, "structure": "A 3-fold site of S is empty. A 6-fold site of W is empty. The two empty sites are 2.40 Å apart. Its largest moments, in μB, are 0.31 on W, 0.31 on W, 0.30 on W and 0.30 on W."}}, {"method": "HSE06", "charge": -3, "stable_for_fermi_levels_eV": null, "net_spin_μB": 1, "structure": "A 3-fold site of S is empty. A 6-fold site of W is empty. The two empty sites are 2.40 Å apart. Its largest moments, in μB, are 0.31 on W and 0.28 on W.", "energy_eV": {"HSE06": 11299.35}, "of_which_Kumagai_Oba_correction_eV": 2.276}, {"method": "HSE06", "charge": -4, "stable_for_fermi_levels_eV": null, "net_spin_μB": 0, "structure": "A 3-fold site of S is empty. A 6-fold site of W is empty. The two empty sites are 2.40 Å apart.", "energy_eV": {"HSE06": 11301.361}, "of_which_Kumagai_Oba_correction_eV": 3.584}], "search": {"charges_tried": [-6, -5, -4, -3, -2, -1, 0, 1, 2], "r2SCAN_relaxations_in_the_small_cell": 392, "r2SCAN_relaxations_in_the_main_cell": 33, "HSE06_relaxations": 18}, "host_crystal": {"lattice": "measured (Schutte et al., Journal of Solid State Chemistry, 1987, doi:10.1016/0022-4596(87)90057-0), with the atoms relaxed in r²SCAN", "primitive_cell_Å": ["3.1530 0.0000 0.0000", "-1.5765 2.7306 0.0000", "0.0000 0.0000 12.3230"], "atoms_Å": ["W 0.0000 1.8204 3.0808", "W 1.5765 0.9102 9.2423", "S 0.0000 1.8204 7.6779", "S 1.5765 0.9102 4.6451", "S 1.5765 0.9102 1.5164", "S 0.0000 1.8204 10.8066"], "static_permittivity_in_r2SCAN_xx_yy_zz": [13.4, 13.4, 5.8], "supercells": {"small": {"atoms": 72, "nearest_image_Å": 10.9}, "main": {"atoms": 120, "nearest_image_Å": 12.6, "matrix": [[0, -4, 0], [1, 0, 1], [-5, -3, 0]], "k_point": [0.23, 0.27, 0.25]}, "large": {"atoms": 240, "nearest_image_Å": 17.6}}}, "notes_on_the_results": {"notes_with_values_in_HSE06_unless_they_name_another_method": ["v_S–v_W(-1) wasn't searched in full, and its shape wasn't carried to further charges.", "v_S–v_W(-2) has another spin within 0.1 eV, so its spin is undecided.", "v_S–v_W(-3) fits a point charge poorly, so its correction may be off by 0.2 eV, by a rough estimate.", "v_W(-2) has another spin within 0.1 eV, so its spin is undecided.", "v_W(-3) fits a point charge poorly, so its correction may be off by 0.2 eV, by a rough estimate."]}, "run_times": ["search of many r²SCAN relaxations, four at a time, in the small cell, 15 runs (70 to 71 atoms): 488 to 2,296 s each on 16 vCPUs (AMD EPYC).", "r²SCAN relaxation, in the main cell, 34 runs: 48 to 504 s each on 8 vCPUs (AMD EPYC, Intel Xeon).", "HSE06 band edges, in the primitive cell (6 atoms): 13 s on 32 vCPUs (AMD EPYC).", "r²SCAN band edges, in the primitive cell, 2 runs (6 atoms): 6 to 11 s each on 32 vCPUs (AMD EPYC).", "HSE06 relaxation, in the main cell, 19 runs: 6 to 238 s each on one H100.", "r²SCAN relaxation, in the large cell, 5 runs: 4 to 9 s each on one H100."]}